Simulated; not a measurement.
{"property": "adsorption energy", "adsorbate": "HI", "adsorbate_name": "hydrogen iodide", "adsorbate_formula": "HI", "surface": "bare Mo(110)", "series": ["Adsorption of the hydrogen halides on bare Mo(110), changing the halogen", "Adsorption of HI on the close-packed faces of bare metals, changing the metal", "Adsorption of HI on the metals, nitrides and oxides that meet in selective deposition, changing the surface"], "definition": "The energy of the slab with one adsorbate, less those of the relaxed clean slab and the free adsorbate, so that a negative one means binding. It has no zero-point, thermal or spin–orbit term.", "method": "Plane-wave PAW DFT, with a dipole correction and Gaussian smearing of 0.2 eV, extrapolated to none. r²SCAN+rVV10 relaxed the slabs at a cutoff of 570 eV with a Γ-centred 3×3 mesh. rev-vdW-DF2, vdW-DF2 and RPBE each relaxed the lowest structure and its references again, with no search of its own (so a looser form may be lower in it) and with the slab scaled to its own lattice, at 510 eV (570 for vdW-DF2). The free adsorbate is in a box, at Γ with 0.01 eV of smearing. The DFT code's cutoffs are the middle of a smooth edge, and its single points have its search for lower electronic states. The slab's runs have no spin.", "slab": "The slab was cut from the bulk crystal, with 4 atomic layers. The lowest 2 are held at the bulk's places. Its cell has 64 Mo, and one adsorbate on one side, which is 0.89 per nm².", "search": "The learned potential PET-MAD with D3 and another learned potential proposed poses from 208 starts and 24 further moves. DFT took a few steps in 13 trials, and went on to relax 6. The search was for the whole molecule, and didn't look for its reactions, whose products may lie much lower. Starts were put in contact, so a barrier may lie between the gas and a structure here.", "known_errors": "Against 16 measured energies of NH₃ and small organic molecules on Cu, Ag, Au and Pt, r²SCAN+rVV10 failed our check. It missed them by 0.22 eV on average (31% of their mean), always binding too strongly, and changes between like cases by 0.22 eV (42%). The other methods' errors in the energies were 11% in rev-vdW-DF2, 34% in vdW-DF2 and 55% in RPBE (4 cases). Against the RPA on its own structures, on Cu, Ru, Mo and TiN, r²SCAN+rVV10 bound molecules more strongly by 0.42 eV on average (44%, in 38 cases), and atoms and radicals by 0.45 eV (12%, in 17). rev-vdW-DF2 did so by 21% and 13%. In 70 random cases, two searches that were at least as thorough as this one differed by over 0.05 eV in five (by up to 1.2 eV, or about 50%), and in a sixth only one of them found a minimum with the molecule whole. So a lower structure is missed in a few per cent or more. In 25 cases, 1.3 to 2 times the area moved the energy by 0.02 eV on average (1%), and 0.19 at most. On ten metallic faces two more held layers moved CO's and O's energies by 0.06 eV on average (2%), and by 0.13 at most.", "adsorption_energy_eV": {"r²SCAN+rVV10": -1.01, "rev-vdW-DF2": -0.92, "vdW-DF2": -0.42, "RPBE": -0.35}, "agreement": "The 4 functionals agree on the sign. They span 0.66 eV, or 65% of r²SCAN+rVV10's value.", "lower_product_from_another_start": {"about": "So in r²SCAN+rVV10 the whole adsorbate is at best metastable. The barrier to this wasn't calculated and may be high, and other products may lie lower.", "binding": "It is split into I (bonded to the surface's Mo) and H (bonded to the surface's Mo). Within the adsorbate 1 I–H bond opened.", "energy_from_the_same_zero_eV": {"r²SCAN+rVV10": -3.69, "rev-vdW-DF2": -3.37, "vdW-DF2": -2.75, "RPBE": -2.74}}, "log10_of_the_desorption_rate_per_s": {"about": "Only an estimate, which takes the binding energy for the barrier. Its prefactor of 1e15 per second is assumed, and could be off by two or three powers of ten. Each 0.1 eV of error in the energy is about another, and r²SCAN+rVV10 mostly binds too strongly, so the true rate is probably higher, and may lie outside the range. A reaction may come first.", "150 °C": {"r²SCAN+rVV10": 3, "range_over_the_functionals": [3, 11]}, "300 °C": {"r²SCAN+rVV10": 6, "range_over_the_functionals": [6, 12]}}, "in_r²SCAN+rVV10": {"geometry": {"about": "A bond here is a distance within 0.4 Å of the sum of two covalent radii, or 0.3 Å with H.", "binding": "Its I is bonded to 2 Mo of the surface.", "bonds_to_the_surface": {"adsorbate I to surface Mo": {"ang": [2.8, 2.84], "bond_index_ICOBI": [0.34, 0.33]}}, "height_of_its_lowest_I_over_the_outermost_Mo_ang": 2.48, "its_most_changed_bonds_free_and_adsorbed_ang": {"I–H": [[1.612, 1.705]]}, "largest_move_in_the_slab_but_for_H_ang": {"Mo": 0.07}, "shortest_distance_to_its_periodic_images_ang": 9.48}, "parts_of_the_energy_eV": {"straining_the_slab": 0.07, "straining_the_adsorbate": 0.07, "joining_the_two_in_those_shapes": -1.15}, "rVV10's_term_within_the_whole_eV": -0.29, "bader_charges_e": {"net_on_the_adsorbate's_atoms": -0.11, "at_its_closest_bonds_before_and_after": {"adsorbate I": [0.06, 0.0], "surface Mo": [-0.07, 0.03]}}, "dipole_of_the_free_adsorbate_debye": 0.48, "work_function_clean_and_covered_eV": [4.74, 4.25], "d_band_centre_of_the_clean_site_from_the_fermi_level_eV": {"Mo": -0.22}, "vibrations": {"about": "Harmonic and unscaled. The slab is fixed but for atoms bonded to the adsorbate (unless 6.5 or more times as heavy as their partner), so some modes are partly the slab's. The zero-point change is with all of it fixed. The adsorbed list has only modes with over 12% of their kinetic energy on the adsorbate, so it may lack the I–Mo stretching against the surface, in which mostly the slab's lighter atom moves. Modes against the surface are rough, and those under 100 cm⁻¹ aren't listed.", "free_per_cm": [2319], "adsorbed_per_cm": [1672, 439, 357], "change_of_zero_point_energy_on_adsorption_eV": 0.02}, "structure": {"about": "In Å, from the slab's nearest atom, with z along the outward normal.", "cell_ang": [[10.891, 0.0, 0.0], [-3.63, 10.268, 0.0], [0.0, 0.0, 24.0]], "adsorbate": ["I 0.28 -1.35 2.44", "H 1.73 -0.87 3.20"], "nearest_atoms_of_the_slab": ["Mo 0.00 0.00 0.00", "Mo 0.98 -2.62 0.01", "Mo -1.82 -2.61 -0.07", "Mo 2.78 -0.02 -0.07", "Mo -2.71 -0.02 -0.04", "Mo 3.68 -2.59 -0.04", "Mo -0.87 -5.17 -0.04", "Mo 1.85 2.55 -0.05", "Mo -0.87 -1.31 -2.17", "Mo -0.88 2.54 -0.04"]}}, "as_the_other_functionals_relaxed_it": {"rev-vdW-DF2": {"lattice_longer_by_percent": 0.1, "bond_from_its_I_to_Mo_ang": 2.81}, "vdW-DF2": {"lattice_longer_by_percent": 2.7, "bond_from_its_I_to_Mo_ang": 3.0}, "RPBE": {"lattice_longer_by_percent": 1.0, "bond_from_its_I_to_Mo_ang": 2.86}}, "orbital_levels_from_the_vacuum_eV": {"about": "An empty level within 1.2 eV of the vacuum is left out.", "r²SCAN+rVV10": {"free_adsorbate": {"highest_filled": -7.08, "lowest_empty": -1.46}}}, "runs_below": "They are those on the slab with its adsorbate, and any that ran out of memory. The references' had like inputs, and are left out with their warnings. The first steps were stopped after six on purpose, which the DFT code can call a failure.", "run_times": ["relaxations with a learned potential, and not DFT (66 atoms): 13 s on one shared H100.", "search for poses with the learned potential PET-MAD-S 1.6.0 and D3 (66 atoms): 335 s on 16 vCPUs (AMD EPYC).", "r²SCAN+rVV10 first steps from several poses in the DFT code, 4 runs (66 atoms): 659 to 1,827 s each on 8 vCPUs (AMD EPYC, Intel Xeon).", "r²SCAN+rVV10 relaxation, 4 runs (66 atoms): 307 to 891 s each on 8 vCPUs (AMD EPYC, Intel Xeon).", "r²SCAN+rVV10 forces at displaced structures, for vibrations, in the DFT code (66 atoms): 2,792 s on 8 vCPUs (AMD EPYC).", "r²SCAN+rVV10 single point, 2 runs (66 atoms): 574 to 839 s each on 8 vCPUs (AMD EPYC, Intel Xeon).", "rev-vdW-DF2 relaxation, 2 runs (66 atoms): 215 to 249 s each on 8 vCPUs (AMD EPYC).", "rev-vdW-DF2 single point, 2 runs (66 atoms): 209 to 345 s each on 8 vCPUs (Intel Xeon).", "vdW-DF2 relaxation, 2 runs (66 atoms): 213 to 637 s each on 8 vCPUs (AMD EPYC, Intel Xeon).", "vdW-DF2 single point, 2 runs (66 atoms): 120 to 127 s each on 8 vCPUs (AMD EPYC).", "RPBE relaxation, 2 runs (66 atoms): 307 to 398 s each on 8 vCPUs (Intel Xeon).", "RPBE single point, 2 runs (66 atoms): 79 to 111 s each on 8 vCPUs (AMD EPYC, Intel Xeon)."]}